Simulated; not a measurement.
{"formula": "RbLiGaF6", "space_group": "Imma", "property": "band gap", "method": {"name": "HSE06, without phonons or spin–orbit coupling", "program": "dft", "known_error": "We have no test on such magnets, and in our tests on 44 magnetic insulators of 3d metals HSE06 missed the measured gap by 0.7 eV on average."}, "notes": ["The least direct gap is taken within one spin.", "HSE06's band edges were sought on its k-mesh, at points where the ground state's bands lie at or near their edges, and where its own levels pointed to a narrower gap. So a place that symmetry doesn't fix is usually taken from those bands, and is only rough.", "Coordinates of k are in the reciprocal axes of the conventional cell.", "The remaining notes are on the crystal's structure and ground state.", "r²SCAN can give a metal moments that are too large, or that the real one lacks, and can choose the wrong order."], "caution": "The crystal's structure or ground state is in some doubt; see the notes after the results.", "structure": {"cell": {"a": 6.735, "b": 7.268, "c": 10.203}, "sites": [["Rb", "4e", 0, 0.25, 0.6348], ["Li", "4c", 0.25, 0.25, 0.25], ["Ga", "4a", 0, 0, 0], ["F", "4e", 0, 0.25, 0.3488], ["F", "4e", 0, 0.25, 0.9355], ["F", "16j", 0.1953, 0.0487, 0.1248]], "relaxed_in": "r²SCAN", "starting_structure": "a calculated one from the Alexandria database"}, "values": {"band_gap_eV": 1.14, "gap_type": "indirect", "valence_top_at": "Γ", "conduction_bottom_at": "near k = (0, 0.5, 0)", "least_direct_gap_eV": 1.18, "least_direct_gap_at": "near k = (0, 0.42, 0.08)", "sizes_of_the_largest_moments_within_atomic_spheres_μB": {"F": 0.76}}, "ground_state": {"method": "r²SCAN", "program": "dft", "energy_above_hull_meV_per_atom": 97, "band_gap_eV": 0.0, "magnetic_order": "ferromagnetic", "kind_of_order_is_decided_in_this_method": false}, "notes_on_the_results": {"notes": ["Both edges belong to the minority spin.", "The structure was relaxed as a metal's, since r²SCAN leaves it no gap.", "The remaining notes are on the crystal's structure and ground state.", "The magnetic order is undecided, since the lowest states are too close to rank with confidence.", "The crystal's carriers and moments are those of holes in its anions' p bands. A functional without exact exchange spreads such holes too far, and so can a hybrid on the same symmetric structure. A real crystal would probably trap them, on single anions or in bonds between two, and not be a magnetic metal."]}, "run_times": {"this_property": ["HSE06 single point with band energies, 2 runs (18 atoms, 4×4×4 k-mesh, bands at 6 k-points, spin-polarised): 78 s to 2.4 min each on 16 vCPUs (Intel Xeon)."]}}